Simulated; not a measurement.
{"formula": "NiSbAs", "space_group": "P2/m", "property": "band gap", "method": {"name": "HSE06, without phonons or spin–orbit coupling, but for the values that name the coupling", "program": "dft", "known_error": "In our tests HSE06 closed several narrow gaps, of up to 0.3 eV, and an optical one of 0.75 eV. A zero can also be false where the real crystal has a lower symmetry."}, "caution": "The crystal's structure or ground state is in some doubt; see the notes after the results.", "structure": {"cell": {"a": 4.965, "b": 3.727, "c": 6.082, "beta": 92.82}, "sites": [["Ni", "1a", 0, 0, 0], ["Ni", "1h", 0.5, 0.5, 0.5], ["Sb", "2m", 0.2236, 0, 0.6481], ["As", "2n", 0.2939, 0.5, 0.1256]], "relaxed_in": "r²SCAN", "starting_structure": "a calculated one from the Open Quantum Materials Database"}, "values": {"band_gap_eV": 0.0, "band_gap_with_spin_orbit_eV": 0.0}, "ground_state": {"method": "r²SCAN", "program": "dft", "energy_above_hull_meV_per_atom": 61, "band_gap_eV": 0.0, "band_gap_with_spin_orbit_eV": 0.0, "magnetic_order": "none"}, "notes_on_the_results": {"notes": ["When HSE06 is made self-consistent with spin–orbit coupling, there is still no gap.", "The remaining notes are on the crystal's structure and ground state.", "Another structure of this formula, one from Alexandria in space group Pmn2_1, lies 50 meV per atom below the crystal."]}, "run_times": {"this_property": ["HSE06 single point with band energies (6 atoms, 144 k-points, bands at 3 k-points): 23 s on 16 vCPUs (Intel Xeon).", "r²SCAN+SOC single point with band energies (6 atoms, 240 k-points, with a search for the band edges over many further k-points): 15 s on 16 vCPUs (Intel Xeon).", "HSE06+SOC single point with band energies (6 atoms, 144 k-points, bands at 2 k-points): 6.0 min on 16 vCPUs (Intel Xeon).", "Together these used 1.8 vCPU-hours."]}}